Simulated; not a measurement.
{"formula": "TaNb2Fe5B2", "space_group": "P4/mbm", "property": "orbital make-up of the electronic states", "method": {"name": "r²SCAN, with Löwdin's projections of the states", "program": "our DFT code", "known_error": "In our tests on 61 crystals, our DFT code and VASP agreed within 0.05 eV on a centre and 1 point on a share nine times in ten, but another choice of orbitals often changes a share by 10 to 60% of itself, and typically moves a centre by 0.1 eV, or by 0.3 for an early metal's d and 0.7 for a metal's p."}, "notes": ["Our DFT code projects the states on free atoms' orbitals, made orthogonal by Löwdin's method, and our own script averages over energy, so counts and shares are approximate.", "A shell's centre is the mean energy of the middle 80% of its filled states, over all its element's atoms, and its marks are the means around their 10% and 90% points. Its count includes its share of the bonds, so a formally empty shell has one too.", "Energies are from the Fermi level, and states are counted down to −12 eV, or −17 for Ta 5d, Nb 4d and B 2p. A shell may have gaps between its marks, so its centre is a mean and needn't be a level. Weight in a distant band can pull a mark far out, and the centre too.", "Densities of states are of both spins, and are converged to about 5%, except beside narrow peaks and in dips. Those at the Fermi level are averaged over about 0.1 eV, so beside a steep edge they take in its tail.", "The rest of the states lies in shells that aren't named, such as most elements' outer s, or in no orbital, as between the atoms. Most metals' empty p shells aren't projected on, so their neighbours' counts and shares take in part of that weight.", "These states are calculated without spin–orbit coupling, which would split Ta 5d.", "The remaining notes are on the crystal's structure and ground state.", "r²SCAN puts the magnetic metals Cr, Fe and Co too low in energy beside many of their compounds, so one that has been made can seem unstable, most of all where that element is among its competing phases.", "r²SCAN can give a metal moments that are too large, or that the real one lacks, and can choose the wrong order."], "caution": "The crystal's structure or ground state is in some doubt; see the notes after the results.", "structure": {"cell": {"a": 8.72, "c": 3.014}, "sites": [["Ta", "2a", 0, 0, 0], ["Nb", "4g", 0.1752, 0.6752, 0], ["Fe", "2c", 0, 0.5, 0.5], ["Fe", "8j", 0.0696, 0.2224, 0.5], ["B", "4g", 0.3815, 0.8815, 0]], "relaxed_in": "r²SCAN", "starting_structure": "a calculated one from the Alexandria database"}, "values": {"filled_shells": {"Ta 5d": {"electrons_per_atom": 4.0, "centre_eV": -2.98, "lower_mark_eV": -4.9, "upper_mark_eV": -1.3}, "Nb 4d": {"electrons_per_atom": 4.2, "centre_eV": -2.91, "lower_mark_eV": -5.8, "upper_mark_eV": -1.0}, "Fe 3d": {"electrons_per_atom": 6.9, "centre_eV": -2.23, "lower_mark_eV": -4.4, "upper_mark_eV": -0.7}, "B 2p": {"electrons_per_atom": 2.7, "centre_eV": -4.21, "lower_mark_eV": -6.3, "upper_mark_eV": -1.6}}, "states_at_the_fermi_level_per_eV_per_atom": 0.33, "mean_states_per_eV_per_atom_in_ranges_from_the_fermi_level": {"−1.5 to 0 eV": 1.02, "−0.3 to 0 eV": 0.4, "0 to 0.3 eV": 0.39, "0 to 1.5 eV": 0.68}, "shares_at_the_fermi_level_percent": {"Fe 3d": 61, "Nb 4d": 17, "B 2p": 5, "Ta 5d": 4, "the rest": 12}, "states_at_the_fermi_level_per_eV_per_atom_of_its_element": {"Ta 5d": 0.14, "Nb 4d": 0.28, "Fe 3d": 0.41, "B 2p": 0.089}}, "ground_state": {"method": "r²SCAN", "program": "our DFT code", "energy_above_hull_meV_per_atom": 154, "magnetic_order": "ferrimagnetic", "kind_of_order_is_decided_in_this_method": false}, "notes_on_the_results": {"notes": ["Within 1.5 eV of the Fermi level the density of states, per eV and atom and averaged over about 0.1 eV, is highest (1.60) at −1.45 eV. Within 1.5 eV of the Fermi level it is lowest (0.33) at −0.05 eV.", "The remaining notes are on the crystal's structure and ground state.", "The magnetic order is undecided, since the lowest states are too close to rank with confidence."]}, "run_times": {"this_property": ["Our DFT code, r²SCAN single point with density of states (20 atoms, 192 k-points, 1,408-point k-mesh for the density of states, spin-polarised): 3.0 min on 16 vCPUs (Intel Xeon)."]}}